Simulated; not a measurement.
{"formula": "CaCO3", "space_group": "Ama2", "property": "effective masses", "method": {"name": "r²SCAN without spin–orbit coupling or phonons, as the bare bands' conductivity masses, averaged over each edge's carriers at 300 K", "program": "The DFT code and BoltzTraP2 26.3.1", "known_error": "We have no test on bands as narrow as its holes', whose masses depend strongly on the functional, and whose real carriers often hop as small polarons, while in our tests the electrons' masses of 12 semiconductors were 8% off HSE06's."}, "notes": ["A carrier's mass is the harmonic mean over directions.", "The distance to the next band is the least at one k-point, among the states within 0.1 eV of the edge.", "Coordinates of k are in the reciprocal axes of the conventional cell.", "The remaining notes are on the crystal's structure and ground state.", "The gap in r²SCAN is typically 20 to 30% too narrow, by our tests."], "structure": {"cell": {"a": 8.507, "b": 6.364, "c": 4.524}, "sites": [["Ca", "4a", 0, 0, 0], ["C", "4b", 0.25, 0.1439, 0.4382], ["O", "4b", 0.25, 0.1068, 0.1597], ["O", "8c", 0.117, 0.1647, 0.5713]], "relaxed_in": "r²SCAN", "starting_structure": "a calculated one from the Alexandria database"}, "values": {"electron_mass_mₑ": 2.0, "electron_masses_by_direction_mₑ": {"along a": 1.3, "along b": 1.9, "along c": 5.1}, "electron_density_of_states_mass_mₑ": 2.3, "effective_density_of_conduction_states_at_300_K_per_cm3": 8.9e+19, "conduction_bottom_at": "Γ", "distance_to_the_next_conduction_band_eV": 0.37, "hole_mass_mₑ": 3.5, "hole_masses_by_direction_mₑ": {"along a": 1.8, "along c": 4.4, "along b": 14}, "hole_density_of_states_mass_mₑ": 7.0, "effective_density_of_valence_states_at_300_K_per_cm3": 4.7e+20, "valence_top_at": "near k = (0, 0, 0.65)", "distance_to_the_next_valence_band_eV": 0.2}, "ground_state": {"method": "r²SCAN", "program": "dft", "energy_above_hull_meV_per_atom": 46, "magnetic_order": "none"}, "notes_on_the_results": {"notes": ["The remaining notes are on the crystal's structure and ground state.", "The crystal lies 46 meV per atom above another structure of this formula, a measured one (COD 9000965) in space group R-3c."]}, "run_times": {"this_property": ["r²SCAN single point with band energies, 3 runs (10 atoms, 96 k-points): from 8 s (bands at 1 k-point) to 23 s (bands at 100 k-points) on 4 vCPUs (Intel Xeon), summing to 52 s.", "r²SCAN single point with band energies, 3 runs (10 atoms, 96 k-points): from 11 s (bands at 291 k-points) to 13 s (bands at 320 k-points) on 16 vCPUs (Intel Xeon), summing to 35 s.", "BoltzTraP2, band interpolation and Boltzmann transport (10 atoms, 4 bands, 433 irreducible k-points): 6 s on 4 vCPUs (AMD EPYC).", "Together these used 13 vCPU-minutes."]}}